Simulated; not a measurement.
{"formula": "PbMoO4", "space_group": "I4_1/a", "property": "the electronic and static permittivities, Born charges and optical vibrations at Γ", "method": {"name": "the dielectric response, starting from the crystal as relaxed in PBE+D3", "program": "our DFT code", "run_in": "PBE+D3", "as_run": ["Our DFT code calculated the response to a field and the vibrations at Γ by perturbation theory in PBE+D3, for the relaxed crystal."], "by_quantity": ["birefringence: PBE+D3, of the electrons alone, at long wavelengths; in size", "refractive index: PBE+D3, of the electrons alone, at long wavelengths"], "in_general": "Perturbation theory gives the electronic permittivity and, except in most magnets, the Born charges. Where it can't take the ground state's functional, another stands in. Harmonic vibrations give the ions' part. Against measurements, r²SCAN's electronic permittivity was typically 5% off (HSE06's 2%), at worst 31% high or 66% low, and the top frequency 3%. Across 120 crystals, r²SCAN's static permittivity was typically 4% off below 20, and 21% above. Our DFT code gives the electrons' response and force constants. A repeat uses VASP. Our own scripts take slopes where runs give only forces or Berry phases, impose symmetry and sum rules, find the modes, and apply Gonze and Lee's formulas."}, "notes": ["Our DFT code calculated the response to a field and the vibrations at Γ by perturbation theory in PBE+D3, for the relaxed crystal."], "caution": "Some of these results are doubtful; see the notes after them.", "structure": {"origin_choice": 2, "cell": {"a": 5.463, "c": 12.155}, "sites": [["Pb", "4a", 0, 0.25, 0.125], ["Mo", "4b", 0, 0.25, 0.625], ["O", "16f", 0.138, 0.0153, 0.706]], "relaxed_in": "PBE+D3", "starting_structure": "a measured one from the Crystallography Open Database"}, "values": {"electronic_permittivity": 5.22, "static_permittivity": 26.8, "refractive_index": 2.286, "birefringence": 0.097, "lowest_optical_vibration_at_Γ_in_cm⁻¹": 61, "highest_vibration_at_Γ_without_the_longitudinal_shift_in_cm⁻¹": 862, "highest_vibration_at_Γ_with_the_longitudinal_shift_in_cm⁻¹": 870}, "notes_on_the_results": {"notes": ["Electronic permittivity ε∞, with the ions held: 5.37 in the plane of a and b and 4.93 along c, with a mean of 5.22. Well below the gap and above the vibrations, the mean gives a refractive index of 2.286, and the birefringence is 0.097, with the lower index for a field along c.", "Born charges in e, as means over directions: Pb +3.94, Mo +4.77, O −2.18 (principal values −4.17, −1.54 and −0.82).", "Static permittivity, with the ions free and the cell held: 26.3 in the plane of a and b and 27.8 along c, with a mean of 26.8. Of the 21.6 that the ions add to the mean, 12.2 comes from the vibration at 86 cm⁻¹ (kinetic energy 39% Pb, 31% Mo and 30% O) and 6.73 from that at 69 cm⁻¹ (43% Pb, 35% Mo and 21% O). The polar vibrations' mean frequency, weighted by what each adds and taken over inverse squares, is 83 cm⁻¹.", "Optical vibrations at Γ, without the longitudinal shift, run from 61 to 862 cm⁻¹, and number 33. The lowest one's kinetic energy is 97% Pb, and the highest one's 100% O. With the field that a long polar wave brings, the highest frequency in any direction is 870 cm⁻¹, and that vibration's kinetic energy is 79% O and 21% Mo."], "on_the_method": {"caveats": ["D3's coefficients change steeply with this crystal's size, which may have given it a false cell, energy, modulus or magnetic order."]}}, "run_times": {"this_calculation": ["Our DFT code, PBE+D3 DFPT Γ-point phonons, permittivity and Born charges with their ground state (12 atoms, 75 k-points, 144-point k-mesh for the field's response in a reduced basis): 3.0 min on 16 vCPUs (Intel Xeon)."]}}